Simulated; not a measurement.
{"formula": "TaV2Pt", "space_group": "P4_2/mmc", "property": "magnetic ground state among collinear orders", "method": {"name": "r²SCAN", "program": "dft", "known_error": "On metals of V to Ni other than oxides and halides in our tests, it told rightly whether a magnet has a net moment or is an antiferromagnet in 82 of 96, made strong magnets' net moments 14% too large on average, and gave moments to 13 of 22 that have no magnetic order. Its competing phases and elements may have used any of our builds. Put on one zero, their energies agreed within 0.13 meV per atom in nine of ten, but about one magnetic run in fifty ended in another state."}, "notes": ["The moments are spins alone, and a site's is that within a sphere whose radius is about 0.4 of its atom's shortest bond.", "The values with spin–orbit coupling rest on a further run, with no atom moved and the spins started along c. All the others leave it out.", "Plain r²SCAN's moments in the antiferromagnetic metals that we tested were about right where the measured ones are large, but 1 to 2 μB too high where those are about 2 μB or less. Plain r²SCAN also gives moments, small or large, to many metals that have no magnetic order."], "caution": "Some of these results are doubtful; see the notes after them.", "values": {"magnetic_order": "antiferromagnetic", "kind_of_order_is_decided_in_this_method": true, "net_moment_μB_per_formula_unit": 0.0, "site_moments_μB": {"V": [1.09, -1.09]}, "with_spin_orbit": {"sizes_of_spin_moments_μB": {"V": 1.08}}, "without_it_on_the_same_k_points": {"sizes_of_spin_moments_μB": {"V": 1.1}}, "list_of_orders": [{"order": "the ground state's order (spins opposed in all of the V–V pairs at 2.44 Å, half at 3.06 Å and none at 5.05 Å)", "energy_meV_per_magnetic_atom": -57}, {"order": "spins opposed in all of the V–V pairs at 2.44 Å and none at 5.05 Å (1.2 μB on only half of the V)", "energy_meV_per_magnetic_atom": -43}, {"order": "spins opposed in all of the V–V pairs at 2.44 Å, half at 3.06 Å and all at 5.05 Å", "energy_meV_per_magnetic_atom": -39}, {"order": "spins opposed in half of the V–V pairs at 2.44 Å, none at 3.06 Å and none at 5.05 Å (0.8 μB on V)", "energy_meV_per_magnetic_atom": -13.8}, {"order": "parallel spins (0.4 μB on V)", "energy_meV_per_magnetic_atom": 0}]}, "structure": {"cell": {"a": 4.901, "c": 5.068}, "sites": [["Ta", "2e", 0, 0, 0.25], ["V", "4k", 0.248, 0.5, 0.5], ["Pt", "2c", 0, 0.5, 0]], "relaxed_in": "r²SCAN", "starting_structure": "a calculated one from the Open Quantum Materials Database"}, "ground_state": {"method": "r²SCAN", "program": "dft", "energy_above_hull_meV_per_atom": 38}, "notes_on_the_results": {"notes": ["By their coarse meshes of k-points, the list's energies can be several meV off.", "Spins are opposed in all of the V–V pairs at 2.43 Å and in all at 2.47 Å. The spins form alternating (110) layers, 1.7 Å apart.", "This is the lowest state found from 13 collinear starts. The list's distances and energies, per V, are from rougher runs with fewer k-points, on the structure relaxed from parallel spins. With the two compared states relaxed and with the full k-points, this state lies 62 meV per V below parallel spins. The list leaves out further states, from −6.1 up."]}}